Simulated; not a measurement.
{"material": "amorphous Si₀.₈Al₀.₂O₀.₄₂N₀.₉₉ on GaN", "family": "amorphous insulators on GaN and silicon carbide", "design": {"channel": "GaN", "host": "Si", "guest": "Al", "share": 0.2, "nitrogen": 0.7}, "what": "one periodic stack of amorphous Si₀.₈Al₀.₂O₀.₄₂N₀.₉₉ and GaN(0001), with two interfaces", "formula": "Al11Ga120H18N179O25Si44", "method": "Quenched from the melt with the learned potential PET-MAD, and partly relaxed in r²SCAN with the channel's inner planes held. The barriers use this stack's line-up, HSE06 edges for the channel, and dielectric-dependent PBE0 edges for the vibrating glass. The channel is two mirrored halves, whose backs are capped with hydrogen and face each other across a gap.", "check_against_measurements": {"summary": "Barriers for holes were compared with 18 photoemission values from three groups, mostly of simple oxides on GaN. A change of insulator within one group's values was 0.63 eV off, against 1.03 eV for predicting no change, but among the metal oxides alone it was hardly better than predicting no change. Barriers for electrons failed the same check (1.6 eV off, no better than no change), and oxynitrides, the interface's own dipole and the other properties are unchecked.", "properties": {"barrier for holes": {"bar": "missed, with an error in a change of 0.63 eV, where 0.5 was allowed and predicting no change gives 1.03", "least_change_taken_as_resolved": "0.65 eV"}}, "failed": {"barrier for electrons": "an error in a change of 1.63 eV, against a bar of 0.50 and 1.60 for predicting no change"}}, "known_limit": "Against 12 measured cases on GaN and SiC, ten of this method's conduction edges were within about 0.8 eV, as often high as low. MgO's was about 3 eV too low, and that of an oxide of Al and Ti 1.5 eV too high. So a change in the barrier for electrons between insulators was no better than predicting none.", "caveats": ["By our own rule, a cell is partly crystallised if its cations' strongest Bragg peak is over half a perfect crystal's. Glassy ones have 0.15 to 0.4 of it, and some lie between.", "The hybrid's gaps of these glasses can miss those of real films by about 2 eV either way. Silica's is 9.9 eV against a measured 8.9 (Afanas'ev and Stesmans, 2000), and MgO's barriers on GaN are 2.3 eV for holes and 0.1 for electrons, against a measured 1.2 and 2.8 (Supardan and colleagues, 2019)."], "against_photoemission": "This very pair wasn't compared. In the check's Si₃N₄ on GaN, the barrier for holes is 0.53 eV above one group's measured value. Nitrogen moves the valence edge, and this design may miss by another amount.", "quench_ps": 13.8, "partly_crystallised": false, "strongest_bragg_peak_of_the_cations": 0.21, "barriers_ev": {"electrons": 1.955, "holes": 0.39}, "r2scan_gap_at_one_k_point_ev": 1.16, "largest_force_left_ev_angstrom": 0.081, "structure_from_learned_potential": {"lattice_angstrom": [[9.567, 5.524, 0.0], [-9.567, 5.524, 0.0], [0.0, 0.0, 46.079]], "sites_fractional": [["Ga", 0.0074, 0.4995, 0.6096], ["Ga", 0.164, 0.8271, 0.6104], ["Ga", 0.0125, 0.0081, 0.6092], ["Ga", 0.1755, 0.3339, 0.6061], ["Ga", 0.3353, 0.6641, 0.6079], ["Ga", 0.3443, 0.1684, 0.6086], ["Ga", 0.5112, 0.5073, 0.6065], ["Ga", 0.6664, 0.8381, 0.609], ["Ga", 0.4986, 0.9944, 0.6105], ["Ga", 0.6772, 0.3364, 0.6076], ["Ga", 0.8403, 0.675, 0.609], ["Ga", 0.8346, 0.1661, 0.6104], ["N", 0.1691, 0.6657, 0.5949], ["N", 0.333, 0.9955, 0.5964], ["N", 0.1793, 0.1714, 0.5936], ["N", 0.3395, 0.5001, 0.5937], ["N", 0.4997, 0.8328, 0.5942], ["N", 0.5098, 0.3372, 0.5953], ["N", 0.674, 0.6748, 0.5941], ["N", 0.8397, 0.0026, 0.5965], ["N", 0.6654, 0.1638, 0.5953], ["N", 0.8411, 0.5052, 0.5955], ["N", 0.0074, 0.8393, 0.595], ["N", 0.0044, 0.3303, 0.5957], ["Ga", 0.1668, 0.6668, 0.5525], ["Ga", 0.3331, 0.9986, 0.5531], ["Ga", 0.1681, 0.1669, 0.5518], ["Ga", 0.3341, 0.5003, 0.5516], ["Ga", 0.5001, 0.8336, 0.5522], ["Ga", 0.501, 0.3335, 0.5522], ["Ga", 0.6682, 0.6685, 0.5521], ["Ga", 0.8344, 0.0004, 0.5532], ["Ga", 0.666, 0.1655, 0.5527], ["Ga", 0.8346, 0.5013, 0.5527], ["Ga", 0.0014, 0.8344, 0.5527], ["Ga", 0.9999, 0.3327, 0.5526], ["N", 0.0, 0.5, 0.5386], ["N", 0.1667, 0.8333, 0.5386], ["N", 0.0, 0.0, 0.5386], ["N", 0.1667, 0.3333, 0.5386], ["N", 0.3333, 0.6667, 0.5386], ["N", 0.3333, 0.1667, 0.5386], ["N", 0.5, 0.5, 0.5386], ["N", 0.6667, 0.8333, 0.5386], ["N", 0.5, 0.0, 0.5386], ["N", 0.6667, 0.3333, 0.5386], ["N", 0.8333, 0.6667, 0.5386], ["N", 0.8333, 0.1667, 0.5386], ["Ga", 0.0, 0.5, 0.4962], ["Ga", 0.1667, 0.8333, 0.4962], ["Ga", 0.0, 0.0, 0.4962], ["Ga", 0.1667, 0.3333, 0.4962], ["Ga", 0.3333, 0.6667, 0.4962], ["Ga", 0.3333, 0.1667, 0.4962], ["Ga", 0.5, 0.5, 0.4962], ["Ga", 0.6667, 0.8333, 0.4962], ["Ga", 0.5, 0.0, 0.4962], ["Ga", 0.6667, 0.3333, 0.4962], ["Ga", 0.8333, 0.6667, 0.4962], ["Ga", 0.8333, 0.1667, 0.4962], ["N", 0.1667, 0.6667, 0.4823], ["N", 0.3333, 1.0, 0.4823], ["N", 0.1667, 0.1667, 0.4823], ["N", 0.3333, 0.5, 0.4823], ["N", 0.5, 0.8333, 0.4823], ["N", 0.5, 0.3333, 0.4823], ["N", 0.6667, 0.6667, 0.4823], ["N", 0.8333, 1.0, 0.4823], ["N", 0.6667, 0.1667, 0.4823], ["N", 0.8333, 0.5, 0.4823], ["N", 0.0, 0.8333, 0.4823], ["N", 1.0, 0.3333, 0.4823], ["Ga", 0.1667, 0.6667, 0.4398], ["Ga", 0.3333, 1.0, 0.4398], ["Ga", 0.1667, 0.1667, 0.4398], ["Ga", 0.3333, 0.5, 0.4398], ["Ga", 0.5, 0.8333, 0.4398], ["Ga", 0.5, 0.3333, 0.4398], ["Ga", 0.6667, 0.6667, 0.4398], ["Ga", 0.8333, 1.0, 0.4398], ["Ga", 0.6667, 0.1667, 0.4398], ["Ga", 0.8333, 0.5, 0.4398], ["Ga", 0.0, 0.8333, 0.4398], ["Ga", 1.0, 0.3333, 0.4398], ["N", 0.0, 0.5, 0.4259], ["N", 0.1667, 0.8333, 0.4259], ["N", 0.0, 0.0, 0.4259], ["N", 0.1667, 0.3333, 0.4259], ["N", 0.3333, 0.6667, 0.4259], ["N", 0.3333, 0.1667, 0.4259], ["N", 0.5, 0.5, 0.4259], ["N", 0.6667, 0.8333, 0.4259], ["N", 0.5, 0.0, 0.4259], ["N", 0.6667, 0.3333, 0.4259], ["N", 0.8333, 0.6667, 0.4259], ["N", 0.8333, 0.1667, 0.4259], ["Ga", 0.0, 0.5, 0.3834], ["Ga", 0.1667, 0.8333, 0.3834], ["Ga", 0.0, 0.0, 0.3834], ["Ga", 0.1667, 0.3333, 0.3834], ["Ga", 0.3333, 0.6667, 0.3834], ["Ga", 0.3333, 0.1667, 0.3834], ["Ga", 0.5, 0.5, 0.3834], ["Ga", 0.6667, 0.8333, 0.3834], ["Ga", 0.5, 0.0, 0.3834], ["Ga", 0.6667, 0.3333, 0.3834], ["Ga", 0.8333, 0.6667, 0.3834], ["Ga", 0.8333, 0.1667, 0.3834], ["N", 0.1667, 0.6667, 0.3696], ["N", 0.3333, 1.0, 0.3696], ["N", 0.1667, 0.1667, 0.3696], ["N", 0.3333, 0.5, 0.3696], ["N", 0.5, 0.8333, 0.3696], ["N", 0.5, 0.3333, 0.3696], ["N", 0.6667, 0.6667, 0.3696], ["N", 0.8333, 1.0, 0.3696], ["N", 0.6667, 0.1667, 0.3696], ["N", 0.8333, 0.5, 0.3696], ["N", 0.0, 0.8333, 0.3696], ["N", 1.0, 0.3333, 0.3696], ["H", 0.3333, 1.0, 0.3474], ["H", 0.1667, 0.1667, 0.3474], ["H", 0.3333, 0.5, 0.3474], ["H", 0.5, 0.8333, 0.3474], ["H", 0.6667, 0.6667, 0.3474], ["H", 0.6667, 0.1667, 0.3474], ["H", 0.8333, 0.5, 0.3474], ["H", 0.0, 0.8333, 0.3474], ["H", 1.0, 0.3333, 0.3474], ["Ga", 0.9964, 0.4953, 0.0028], ["Ga", 0.1763, 0.8309, 0.0016], ["Ga", 0.0074, 0.9874, 0.9956], ["Ga", 0.1789, 0.3333, 0.999], ["Ga", 0.3306, 0.6603, 0.9971], ["Ga", 0.3372, 0.1611, 0.9973], ["Ga", 0.5104, 0.5007, 0.0016], ["Ga", 0.6723, 0.8265, 0.9964], ["Ga", 0.509, 0.9963, 0.0018], ["Ga", 0.6473, 0.3167, 0.0022], ["Ga", 0.8411, 0.6771, 0.9977], ["Ga", 0.8455, 0.1648, 0.0002], ["N", 0.1673, 0.6621, 0.0142], ["N", 0.3413, 0.9973, 0.0136], ["N", 0.1688, 0.1641, 0.0128], ["N", 0.3404, 0.5015, 0.0126], ["N", 0.5002, 0.8257, 0.0129], ["N", 0.4936, 0.3326, 0.0174], ["N", 0.6738, 0.669, 0.0144], ["N", 0.8375, 0.9951, 0.012], ["N", 0.6763, 0.1643, 0.0137], ["N", 0.8237, 0.4958, 0.0123], ["N", 0.012, 0.8298, 0.0144], ["N", 0.0101, 0.3329, 0.0155], ["Ga", 0.1676, 0.6667, 0.0565], ["Ga", 0.3343, 0.0008, 0.0563], ["Ga", 0.1669, 0.1663, 0.0552], ["Ga", 0.3339, 0.5001, 0.0556], ["Ga", 0.5001, 0.8311, 0.0555], ["Ga", 0.4985, 0.3333, 0.0578], ["Ga", 0.6679, 0.6676, 0.0562], ["Ga", 0.8339, 0.9984, 0.0551], ["Ga", 0.6685, 0.1667, 0.0567], ["Ga", 0.8311, 0.5005, 0.0556], ["Ga", 0.0011, 0.8332, 0.0562], ["Ga", 0.0015, 0.3325, 0.0571], ["N", 0.0, 0.5, 0.0703], ["N", 0.1667, 0.8333, 0.0703], ["N", 0.0, 0.0, 0.0703], ["N", 0.1667, 0.3333, 0.0703], ["N", 0.3333, 0.6667, 0.0703], ["N", 0.3333, 0.1667, 0.0703], ["N", 0.5, 0.5, 0.0703], ["N", 0.6667, 0.8333, 0.0703], ["N", 0.5, 0.0, 0.0703], ["N", 0.6667, 0.3333, 0.0703], ["N", 0.8333, 0.6667, 0.0703], ["N", 0.8333, 0.1667, 0.0703], ["Ga", 0.0, 0.5, 0.1127], ["Ga", 0.1667, 0.8333, 0.1127], ["Ga", 0.0, 0.0, 0.1127], ["Ga", 0.1667, 0.3333, 0.1127], ["Ga", 0.3333, 0.6667, 0.1127], ["Ga", 0.3333, 0.1667, 0.1127], ["Ga", 0.5, 0.5, 0.1127], ["Ga", 0.6667, 0.8333, 0.1127], ["Ga", 0.5, 0.0, 0.1127], ["Ga", 0.6667, 0.3333, 0.1127], ["Ga", 0.8333, 0.6667, 0.1127], ["Ga", 0.8333, 0.1667, 0.1127], ["N", 0.1667, 0.6667, 0.1266], ["N", 0.3333, 1.0, 0.1266], ["N", 0.1667, 0.1667, 0.1266], ["N", 0.3333, 0.5, 0.1266], ["N", 0.5, 0.8333, 0.1266], ["N", 0.5, 0.3333, 0.1266], ["N", 0.6667, 0.6667, 0.1266], ["N", 0.8333, 1.0, 0.1266], ["N", 0.6667, 0.1667, 0.1266], ["N", 0.8333, 0.5, 0.1266], ["N", 0.0, 0.8333, 0.1266], ["N", 1.0, 0.3333, 0.1266], ["Ga", 0.1667, 0.6667, 0.1691], ["Ga", 0.3333, 1.0, 0.1691], ["Ga", 0.1667, 0.1667, 0.1691], ["Ga", 0.3333, 0.5, 0.1691], ["Ga", 0.5, 0.8333, 0.1691], ["Ga", 0.5, 0.3333, 0.1691], ["Ga", 0.6667, 0.6667, 0.1691], ["Ga", 0.8333, 1.0, 0.1691], ["Ga", 0.6667, 0.1667, 0.1691], ["Ga", 0.8333, 0.5, 0.1691], ["Ga", 0.0, 0.8333, 0.1691], ["Ga", 1.0, 0.3333, 0.1691], ["N", 0.0, 0.5, 0.183], ["N", 0.1667, 0.8333, 0.183], ["N", 0.0, 0.0, 0.183], ["N", 0.1667, 0.3333, 0.183], ["N", 0.3333, 0.6667, 0.183], ["N", 0.3333, 0.1667, 0.183], ["N", 0.5, 0.5, 0.183], ["N", 0.6667, 0.8333, 0.183], ["N", 0.5, 0.0, 0.183], ["N", 0.6667, 0.3333, 0.183], ["N", 0.8333, 0.6667, 0.183], ["N", 0.8333, 0.1667, 0.183], ["Ga", 0.0, 0.5, 0.2255], ["Ga", 0.1667, 0.8333, 0.2255], ["Ga", 0.0, 0.0, 0.2255], ["Ga", 0.1667, 0.3333, 0.2255], ["Ga", 0.3333, 0.6667, 0.2255], ["Ga", 0.3333, 0.1667, 0.2255], ["Ga", 0.5, 0.5, 0.2255], ["Ga", 0.6667, 0.8333, 0.2255], ["Ga", 0.5, 0.0, 0.2255], ["Ga", 0.6667, 0.3333, 0.2255], ["Ga", 0.8333, 0.6667, 0.2255], ["Ga", 0.8333, 0.1667, 0.2255], ["N", 0.1667, 0.6667, 0.2393], ["N", 0.3333, 1.0, 0.2393], ["N", 0.1667, 0.1667, 0.2393], ["N", 0.3333, 0.5, 0.2393], ["N", 0.5, 0.8333, 0.2393], ["N", 0.5, 0.3333, 0.2393], ["N", 0.6667, 0.6667, 0.2393], ["N", 0.8333, 1.0, 0.2393], ["N", 0.6667, 0.1667, 0.2393], ["N", 0.8333, 0.5, 0.2393], ["N", 0.0, 0.8333, 0.2393], ["N", 1.0, 0.3333, 0.2393], ["H", 0.3333, 1.0, 0.2615], ["H", 0.1667, 0.1667, 0.2615], ["H", 0.3333, 0.5, 0.2615], ["H", 0.5, 0.8333, 0.2615], ["H", 0.6667, 0.6667, 0.2615], ["H", 0.6667, 0.1667, 0.2615], ["H", 0.8333, 0.5, 0.2615], ["H", 0.0, 0.8333, 0.2615], ["H", 1.0, 0.3333, 0.2615], ["Si", 0.5505, 0.3585, 0.9476], ["Si", 0.2165, 0.3627, 0.8015], ["N", 0.8641, 0.3696, 0.808], ["Si", 0.685, 0.7048, 0.6615], ["N", 0.2865, 0.7231, 0.7], ["N", 0.7991, 0.1719, 0.6511], ["Al", 0.8284, 0.7986, 0.7212], ["Si", 0.9112, 0.326, 0.8417], ["N", 0.9098, 0.1839, 0.7361], ["N", 0.5573, 0.503, 0.9614], ["N", 0.5424, 0.7777, 0.7856], ["N", 0.0966, 0.0203, 0.7481], ["N", 0.1467, 0.8033, 0.6537], ["Si", 0.7408, 0.0365, 0.7315], ["Si", 0.2513, 0.7412, 0.9354], ["O", 0.2125, 0.842, 0.9567], ["Si", 0.9703, 0.6214, 0.7313], ["Si", 0.5712, 0.8904, 0.9374], ["N", 0.9689, 0.443, 0.9636], ["O", 0.7021, 0.0005, 0.9166], ["O", 0.1788, 0.9358, 0.7922], ["Al", 0.4547, 0.3365, 0.7864], ["Si", 0.07, 0.5364, 0.8918], ["N", 0.658, 0.0235, 0.7647], ["N", 0.9072, 0.4394, 0.9088], ["N", 0.384, 0.4599, 0.7908], ["N", 0.3211, 0.7622, 0.858], ["N", 0.5973, 0.1611, 0.904], ["N", 0.9576, 0.4713, 0.7492], ["Si", 0.5607, 0.3992, 0.8608], ["O", 0.8484, 0.3362, 0.6988], ["N", 0.3395, 0.1763, 0.8127], ["Si", 0.8427, 0.339, 0.6638], ["N", 0.0157, 0.5015, 0.8551], ["Al", 0.9742, 0.0781, 0.7582], ["O", 0.683, 0.4202, 0.8834], ["Al", 0.5424, 0.3567, 0.6646], ["N", 0.4857, 0.9658, 0.6536], ["N", 0.5606, 0.5757, 0.7478], ["N", 0.3186, 0.0182, 0.9151], ["Si", 0.3658, 0.5086, 0.6605], ["N", 0.4862, 0.9962, 0.813], ["Si", 0.1779, 0.9597, 0.9376], ["N", 0.0004, 0.4818, 0.6509], ["Si", 0.5776, 0.6341, 0.9385], ["O", 0.1179, 0.439, 0.7115], ["N", 0.2915, 0.987, 0.7072], ["Si", 0.2183, 0.0925, 0.7766], ["Si", 0.0068, 0.6327, 0.8343], ["O", 0.0776, 0.0672, 0.6466], ["Si", 0.9895, 0.3023, 0.9588], ["N", 0.2708, 0.6295, 0.9571], ["N", 0.3898, 0.2645, 0.8691], ["N", 0.0693, 0.7904, 0.8529], ["Si", 0.6931, 0.5511, 0.7576], ["N", 0.1191, 0.1849, 0.7902], ["Si", 0.6773, 0.0692, 0.8865], ["Si", 0.2752, 0.5691, 0.7163], ["Si", 0.1327, 0.0066, 0.7133], ["Al", 0.3373, 0.9944, 0.6674], ["N", 0.53, 0.5274, 0.649], ["N", 0.3879, 0.5356, 0.6973], ["Al", 0.8757, 0.7718, 0.935], ["O", 0.4248, 0.5594, 0.9215], ["N", 0.9845, 0.8825, 0.697], ["Si", 0.2605, 0.205, 0.8428], ["Si", 0.6788, 0.7135, 0.8775], ["N", 0.5259, 0.3808, 0.7032], ["Si", 0.2773, 0.8431, 0.7266], ["Al", 0.3759, 0.6763, 0.8853], ["Si", 0.7164, 0.9077, 0.7774], ["O", 0.3293, 0.6012, 0.7493], ["N", 0.2123, 0.1739, 0.6988], ["N", 0.3681, 0.1777, 0.6515], ["Al", 0.4906, 0.1018, 0.9393], ["N", 0.1598, 0.3443, 0.9546], ["Si", 0.4585, 0.1306, 0.827], ["O", 0.9052, 0.6422, 0.952], ["Si", 0.4245, 0.1543, 0.8915], ["Si", 0.1785, 0.8015, 0.7779], ["Si", 0.5005, 0.9209, 0.7801], ["Si", 0.7487, 0.325, 0.8932], ["Si", 0.8798, 0.4905, 0.942], ["O", 0.5896, 0.56, 0.8597], ["N", 0.5701, 0.784, 0.876], ["O", 0.8333, 0.8192, 0.8618], ["N", 0.3495, 0.867, 0.7617], ["Si", 0.7408, 0.4208, 0.812], ["N", 0.9882, 0.6353, 0.6939], ["O", 0.035, 0.8945, 0.919], ["N", 0.7112, 0.6889, 0.9132], ["N", 0.5969, 0.3106, 0.8328], ["N", 0.6532, 0.4348, 0.783], ["Si", 0.1129, 0.6362, 0.6709], ["O", 0.235, 0.3358, 0.8364], ["N", 0.788, 0.2293, 0.8687], ["Al", 0.4432, 0.7895, 0.6704], ["N", 0.6441, 0.9909, 0.7013], ["O", 0.8677, 0.8368, 0.9698], ["Si", 0.0075, 0.4795, 0.7854], ["N", 0.1429, 0.7058, 0.9063], ["O", 0.1225, 0.4315, 0.7921], ["O", 0.2438, 0.3447, 0.6497], ["O", 0.9655, 0.2192, 0.8334], ["O", 0.5369, 0.9915, 0.959], ["N", 0.4049, 0.0388, 0.8603], ["O", 0.711, 0.3894, 0.9426], ["O", 0.837, 0.5749, 0.8281], ["Si", 0.6686, 0.0166, 0.666], ["N", 0.8389, 0.7165, 0.649], ["Si", 0.5389, 0.54, 0.7107], ["Si", 0.9948, 0.8873, 0.8538], ["N", 0.8401, 0.6528, 0.7416], ["N", 0.5957, 0.778, 0.9572], ["Si", 0.9794, 0.766, 0.6727], ["N", 0.6787, 0.6849, 0.6973], ["N", 0.2058, 0.5085, 0.8998], ["O", 0.6975, 0.3529, 0.6515], ["N", 0.3687, 0.2072, 0.7582], ["N", 0.4977, 0.2155, 0.9699], ["N", 0.0808, 0.6519, 0.7994], ["Si", 0.4538, 0.6096, 0.7707], ["Al", 0.2283, 0.8401, 0.8767], ["Al", 0.3771, 0.2261, 0.7196], ["N", 0.0812, 0.0583, 0.8453], ["O", 0.4174, 0.8184, 0.9187], ["Si", 0.2593, 0.4981, 0.9343], ["O", 0.1743, 0.0462, 0.9656], ["N", 0.6433, 0.8384, 0.6518], ["N", 0.6034, 0.9227, 0.864], ["Si", 0.2156, 0.1848, 0.6628], ["N", 0.7928, 0.9141, 0.7437], ["N", 0.3249, 0.6308, 0.6487], ["Si", 0.9892, 0.1013, 0.8177], ["Si", 0.4555, 0.9137, 0.8469], ["Si", 0.9556, 0.3466, 0.725], ["N", 0.8607, 0.978, 0.7983], ["N", 0.1179, 0.7586, 0.7432], ["O", 0.4636, 0.2832, 0.9188]]}, "structure_after_r2scan": {"lattice_angstrom": [[9.567, 5.524, 0.0], [-9.567, 5.524, 0.0], [0.0, 0.0, 46.079]], "sites_fractional": [["Ga", 0.0039, 0.5003, 0.6107], ["Ga", 0.1574, 0.8259, 0.6111], ["Ga", 0.0082, 0.0085, 0.6089], ["Ga", 0.1721, 0.3344, 0.6064], ["Ga", 0.3341, 0.6666, 0.6082], ["Ga", 0.3397, 0.1686, 0.609], ["Ga", 0.5061, 0.5075, 0.6068], ["Ga", 0.6644, 0.8401, 0.6088], ["Ga", 0.4921, 0.9935, 0.6107], ["Ga", 0.6725, 0.3364, 0.608], ["Ga", 0.8342, 0.6747, 0.6093], ["Ga", 0.8304, 0.1663, 0.611], ["N", 0.1658, 0.6661, 0.5954], ["N", 0.3275, 0.9953, 0.5964], ["N", 0.1761, 0.1721, 0.5936], ["N", 0.3357, 0.5008, 0.5936], ["N", 0.4977, 0.8348, 0.594], ["N", 0.506, 0.3375, 0.5954], ["N", 0.6691, 0.6747, 0.594], ["N", 0.8373, 0.0046, 0.5961], ["N", 0.6613, 0.1641, 0.5955], ["N", 0.8375, 0.5053, 0.5958], ["N", 0.0023, 0.8388, 0.595], ["N", 0.0008, 0.3311, 0.5962], ["Ga", 0.1663, 0.6669, 0.553], ["Ga", 0.3323, 0.9985, 0.5533], ["Ga", 0.168, 0.1672, 0.5519], ["Ga", 0.3337, 0.5004, 0.5517], ["Ga", 0.4998, 0.8338, 0.5523], ["Ga", 0.5007, 0.3336, 0.5525], ["Ga", 0.6677, 0.6685, 0.5521], ["Ga", 0.834, 0.0009, 0.5532], ["Ga", 0.6653, 0.1655, 0.553], ["Ga", 0.8343, 0.5013, 0.553], ["Ga", 0.0008, 0.8342, 0.5528], ["Ga", 0.9994, 0.3328, 0.553], ["N", 0.0, 0.5, 0.5386], ["N", 0.1667, 0.8333, 0.5386], ["N", 0.0, 0.0, 0.5386], ["N", 0.1667, 0.3333, 0.5386], ["N", 0.3333, 0.6667, 0.5386], ["N", 0.3333, 0.1667, 0.5386], ["N", 0.5, 0.5, 0.5386], ["N", 0.6667, 0.8333, 0.5386], ["N", 0.5, 0.0, 0.5386], ["N", 0.6667, 0.3333, 0.5386], ["N", 0.8333, 0.6667, 0.5386], ["N", 0.8333, 0.1667, 0.5386], ["Ga", 0.0, 0.5, 0.4962], ["Ga", 0.1667, 0.8333, 0.4962], ["Ga", 0.0, 0.0, 0.4962], ["Ga", 0.1667, 0.3333, 0.4962], ["Ga", 0.3333, 0.6667, 0.4962], ["Ga", 0.3333, 0.1667, 0.4962], ["Ga", 0.5, 0.5, 0.4962], ["Ga", 0.6667, 0.8333, 0.4962], ["Ga", 0.5, 0.0, 0.4962], ["Ga", 0.6667, 0.3333, 0.4962], ["Ga", 0.8333, 0.6667, 0.4962], ["Ga", 0.8333, 0.1667, 0.4962], ["N", 0.1667, 0.6667, 0.4823], ["N", 0.3333, 1.0, 0.4823], ["N", 0.1667, 0.1667, 0.4823], ["N", 0.3333, 0.5, 0.4823], ["N", 0.5, 0.8333, 0.4823], ["N", 0.5, 0.3333, 0.4823], ["N", 0.6667, 0.6667, 0.4823], ["N", 0.8333, 1.0, 0.4823], ["N", 0.6667, 0.1667, 0.4823], ["N", 0.8333, 0.5, 0.4823], ["N", 0.0, 0.8333, 0.4823], ["N", 1.0, 0.3333, 0.4823], ["Ga", 0.1667, 0.6667, 0.4398], ["Ga", 0.3333, 1.0, 0.4398], ["Ga", 0.1667, 0.1667, 0.4398], ["Ga", 0.3333, 0.5, 0.4398], ["Ga", 0.5, 0.8333, 0.4398], ["Ga", 0.5, 0.3333, 0.4398], ["Ga", 0.6667, 0.6667, 0.4398], ["Ga", 0.8333, 1.0, 0.4398], ["Ga", 0.6667, 0.1667, 0.4398], ["Ga", 0.8333, 0.5, 0.4398], ["Ga", 0.0, 0.8333, 0.4398], ["Ga", 1.0, 0.3333, 0.4398], ["N", 0.0, 0.5, 0.4259], ["N", 0.1667, 0.8333, 0.4259], ["N", 0.0, 0.0, 0.4259], ["N", 0.1667, 0.3333, 0.4259], ["N", 0.3333, 0.6667, 0.4259], ["N", 0.3333, 0.1667, 0.4259], ["N", 0.5, 0.5, 0.4259], ["N", 0.6667, 0.8333, 0.4259], ["N", 0.5, 0.0, 0.4259], ["N", 0.6667, 0.3333, 0.4259], ["N", 0.8333, 0.6667, 0.4259], ["N", 0.8333, 0.1667, 0.4259], ["Ga", 0.0, 0.5, 0.3834], ["Ga", 0.1667, 0.8333, 0.3834], ["Ga", 0.0, 0.0, 0.3834], ["Ga", 0.1667, 0.3333, 0.3834], ["Ga", 0.3333, 0.6667, 0.3834], ["Ga", 0.3333, 0.1667, 0.3834], ["Ga", 0.5, 0.5, 0.3834], ["Ga", 0.6667, 0.8333, 0.3834], ["Ga", 0.5, 0.0, 0.3834], ["Ga", 0.6667, 0.3333, 0.3834], ["Ga", 0.8333, 0.6667, 0.3834], ["Ga", 0.8333, 0.1667, 0.3834], ["N", 0.1667, 0.6667, 0.3696], ["N", 0.3333, 1.0, 0.3696], ["N", 0.1667, 0.1667, 0.3696], ["N", 0.3333, 0.5, 0.3696], ["N", 0.5, 0.8333, 0.3696], ["N", 0.5, 0.3333, 0.3696], ["N", 0.6667, 0.6667, 0.3696], ["N", 0.8333, 1.0, 0.3696], ["N", 0.6667, 0.1667, 0.3696], ["N", 0.8333, 0.5, 0.3696], ["N", 0.0, 0.8333, 0.3696], ["N", 1.0, 0.3333, 0.3696], ["H", 0.3333, 1.0, 0.3474], ["H", 0.1667, 0.1667, 0.3474], ["H", 0.3333, 0.5, 0.3474], ["H", 0.5, 0.8333, 0.3474], ["H", 0.6667, 0.6667, 0.3474], ["H", 0.6667, 0.1667, 0.3474], ["H", 0.8333, 0.5, 0.3474], ["H", 0.0, 0.8333, 0.3474], ["H", 1.0, 0.3333, 0.3474], ["Ga", 0.991, 0.4964, 0.0025], ["Ga", 0.1689, 0.8311, 0.0014], ["Ga", 0.0002, 0.9874, 0.9952], ["Ga", 0.1723, 0.3328, 0.9989], ["Ga", 0.3248, 0.6607, 0.9968], ["Ga", 0.3335, 0.1634, 0.9992], ["Ga", 0.5034, 0.5004, 0.0017], ["Ga", 0.6702, 0.8256, 0.995], ["Ga", 0.5014, 0.9938, 0.0018], ["Ga", 0.6424, 0.3166, 0.002], ["Ga", 0.8342, 0.6749, 0.9976], ["Ga", 0.837, 0.1621, 0.0002], ["N", 0.1618, 0.6629, 0.0141], ["N", 0.3347, 0.9963, 0.0138], ["N", 0.1654, 0.165, 0.0129], ["N", 0.3338, 0.5013, 0.0125], ["N", 0.4962, 0.8254, 0.0128], ["N", 0.4916, 0.3345, 0.0177], ["N", 0.6678, 0.6674, 0.0141], ["N", 0.8333, 0.9955, 0.0122], ["N", 0.6688, 0.1629, 0.0135], ["N", 0.8187, 0.4951, 0.0126], ["N", 0.0046, 0.8296, 0.0139], ["N", 0.0049, 0.3337, 0.015], ["Ga", 0.167, 0.6667, 0.0564], ["Ga", 0.3334, 0.0001, 0.0565], ["Ga", 0.1662, 0.1666, 0.0553], ["Ga", 0.333, 0.5002, 0.0556], ["Ga", 0.4998, 0.831, 0.0552], ["Ga", 0.4987, 0.3339, 0.0581], ["Ga", 0.6673, 0.6677, 0.0559], ["Ga", 0.8331, 0.9982, 0.055], ["Ga", 0.6677, 0.1664, 0.0566], ["Ga", 0.8304, 0.5004, 0.0556], ["Ga", 0.0002, 0.8332, 0.056], ["Ga", 0.0011, 0.3328, 0.0568], ["N", 0.0, 0.5, 0.0703], ["N", 0.1667, 0.8333, 0.0703], ["N", 0.0, 0.0, 0.0703], ["N", 0.1667, 0.3333, 0.0703], ["N", 0.3333, 0.6667, 0.0703], ["N", 0.3333, 0.1667, 0.0703], ["N", 0.5, 0.5, 0.0703], ["N", 0.6667, 0.8333, 0.0703], ["N", 0.5, 0.0, 0.0703], ["N", 0.6667, 0.3333, 0.0703], ["N", 0.8333, 0.6667, 0.0703], ["N", 0.8333, 0.1667, 0.0703], ["Ga", 0.0, 0.5, 0.1127], ["Ga", 0.1667, 0.8333, 0.1127], ["Ga", 0.0, 0.0, 0.1127], ["Ga", 0.1667, 0.3333, 0.1127], ["Ga", 0.3333, 0.6667, 0.1127], ["Ga", 0.3333, 0.1667, 0.1127], ["Ga", 0.5, 0.5, 0.1127], ["Ga", 0.6667, 0.8333, 0.1127], ["Ga", 0.5, 0.0, 0.1127], ["Ga", 0.6667, 0.3333, 0.1127], ["Ga", 0.8333, 0.6667, 0.1127], ["Ga", 0.8333, 0.1667, 0.1127], ["N", 0.1667, 0.6667, 0.1266], ["N", 0.3333, 1.0, 0.1266], ["N", 0.1667, 0.1667, 0.1266], ["N", 0.3333, 0.5, 0.1266], ["N", 0.5, 0.8333, 0.1266], ["N", 0.5, 0.3333, 0.1266], ["N", 0.6667, 0.6667, 0.1266], ["N", 0.8333, 1.0, 0.1266], ["N", 0.6667, 0.1667, 0.1266], ["N", 0.8333, 0.5, 0.1266], ["N", 0.0, 0.8333, 0.1266], ["N", 1.0, 0.3333, 0.1266], ["Ga", 0.1667, 0.6667, 0.1691], ["Ga", 0.3333, 1.0, 0.1691], ["Ga", 0.1667, 0.1667, 0.1691], ["Ga", 0.3333, 0.5, 0.1691], ["Ga", 0.5, 0.8333, 0.1691], ["Ga", 0.5, 0.3333, 0.1691], ["Ga", 0.6667, 0.6667, 0.1691], ["Ga", 0.8333, 1.0, 0.1691], ["Ga", 0.6667, 0.1667, 0.1691], ["Ga", 0.8333, 0.5, 0.1691], ["Ga", 0.0, 0.8333, 0.1691], ["Ga", 1.0, 0.3333, 0.1691], ["N", 0.0, 0.5, 0.183], ["N", 0.1667, 0.8333, 0.183], ["N", 0.0, 0.0, 0.183], ["N", 0.1667, 0.3333, 0.183], ["N", 0.3333, 0.6667, 0.183], ["N", 0.3333, 0.1667, 0.183], ["N", 0.5, 0.5, 0.183], ["N", 0.6667, 0.8333, 0.183], ["N", 0.5, 0.0, 0.183], ["N", 0.6667, 0.3333, 0.183], ["N", 0.8333, 0.6667, 0.183], ["N", 0.8333, 0.1667, 0.183], ["Ga", 0.0, 0.5, 0.2255], ["Ga", 0.1667, 0.8333, 0.2255], ["Ga", 0.0, 0.0, 0.2255], ["Ga", 0.1667, 0.3333, 0.2255], ["Ga", 0.3333, 0.6667, 0.2255], ["Ga", 0.3333, 0.1667, 0.2255], ["Ga", 0.5, 0.5, 0.2255], ["Ga", 0.6667, 0.8333, 0.2255], ["Ga", 0.5, 0.0, 0.2255], ["Ga", 0.6667, 0.3333, 0.2255], ["Ga", 0.8333, 0.6667, 0.2255], ["Ga", 0.8333, 0.1667, 0.2255], ["N", 0.1667, 0.6667, 0.2393], ["N", 0.3333, 1.0, 0.2393], ["N", 0.1667, 0.1667, 0.2393], ["N", 0.3333, 0.5, 0.2393], ["N", 0.5, 0.8333, 0.2393], ["N", 0.5, 0.3333, 0.2393], ["N", 0.6667, 0.6667, 0.2393], ["N", 0.8333, 1.0, 0.2393], ["N", 0.6667, 0.1667, 0.2393], ["N", 0.8333, 0.5, 0.2393], ["N", 0.0, 0.8333, 0.2393], ["N", 1.0, 0.3333, 0.2393], ["H", 0.3333, 1.0, 0.2615], ["H", 0.1667, 0.1667, 0.2615], ["H", 0.3333, 0.5, 0.2615], ["H", 0.5, 0.8333, 0.2615], ["H", 0.6667, 0.6667, 0.2615], ["H", 0.6667, 0.1667, 0.2615], ["H", 0.8333, 0.5, 0.2615], ["H", 0.0, 0.8333, 0.2615], ["H", 1.0, 0.3333, 0.2615], ["Si", 0.5278, 0.3529, 0.9475], ["Si", 0.1896, 0.3594, 0.8017], ["N", 0.8368, 0.3662, 0.8083], ["Si", 0.6739, 0.7077, 0.6616], ["N", 0.2568, 0.7123, 0.6996], ["N", 0.7883, 0.1702, 0.6515], ["Al", 0.8085, 0.7969, 0.7216], ["Si", 0.8839, 0.3227, 0.8421], ["N", 0.8826, 0.1765, 0.7359], ["N", 0.5349, 0.4981, 0.9608], ["N", 0.5161, 0.7744, 0.7859], ["N", 0.0728, 0.0192, 0.7481], ["N", 0.1294, 0.7999, 0.6541], ["Si", 0.7143, 0.0287, 0.7316], ["Si", 0.2287, 0.7343, 0.9358], ["O", 0.1912, 0.8373, 0.9568], ["Si", 0.9438, 0.6156, 0.7319], ["Si", 0.5483, 0.8855, 0.9373], ["N", 0.947, 0.4359, 0.9636], ["O", 0.678, 0.9972, 0.9165], ["O", 0.1529, 0.9326, 0.792], ["Al", 0.4292, 0.3343, 0.7871], ["Si", 0.0455, 0.5308, 0.8921], ["N", 0.6289, 0.0169, 0.764], ["N", 0.8827, 0.4348, 0.9088], ["N", 0.3566, 0.4561, 0.7906], ["N", 0.2945, 0.7589, 0.8586], ["N", 0.5699, 0.1546, 0.9042], ["N", 0.9319, 0.4663, 0.7495], ["Si", 0.5338, 0.3947, 0.8614], ["O", 0.8272, 0.3337, 0.6992], ["N", 0.3132, 0.1737, 0.8129], ["Si", 0.8306, 0.3373, 0.6644], ["N", 0.9902, 0.4976, 0.8553], ["Al", 0.947, 0.0723, 0.7593], ["O", 0.6548, 0.4139, 0.884], ["Al", 0.5326, 0.3589, 0.6655], ["N", 0.4723, 0.9646, 0.6534], ["N", 0.5386, 0.5767, 0.7482], ["N", 0.2904, 0.0092, 0.9144], ["Si", 0.3581, 0.5105, 0.6607], ["N", 0.4592, 0.9924, 0.8131], ["Si", 0.151, 0.9512, 0.9373], ["N", 0.9906, 0.4813, 0.652], ["Si", 0.5553, 0.6296, 0.938], ["O", 0.0947, 0.4306, 0.7126], ["N", 0.2684, 0.9794, 0.7073], ["Si", 0.1938, 0.0907, 0.7771], ["Si", 0.9816, 0.6303, 0.8352], ["O", 0.0684, 0.0687, 0.6463], ["Si", 0.9742, 0.2994, 0.9595], ["N", 0.2514, 0.6245, 0.9573], ["N", 0.3628, 0.2599, 0.8696], ["N", 0.0437, 0.7873, 0.854], ["Si", 0.6695, 0.5509, 0.7588], ["N", 0.0934, 0.182, 0.7904], ["Si", 0.6509, 0.065, 0.8866], ["Si", 0.2518, 0.5611, 0.7163], ["Si", 0.1128, 0.0054, 0.7138], ["Al", 0.3251, 0.9956, 0.6683], ["N", 0.5214, 0.5277, 0.6492], ["N", 0.3683, 0.5311, 0.6976], ["Al", 0.8511, 0.7657, 0.9352], ["O", 0.404, 0.5569, 0.9206], ["N", 0.9647, 0.8828, 0.697], ["Si", 0.2343, 0.2025, 0.8432], ["Si", 0.6533, 0.7096, 0.8775], ["N", 0.5104, 0.3823, 0.7037], ["Si", 0.2502, 0.8363, 0.7273], ["Al", 0.3519, 0.6721, 0.8854], ["Si", 0.6896, 0.9035, 0.7776], ["O", 0.307, 0.5994, 0.749], ["N", 0.1973, 0.1727, 0.6988], ["N", 0.358, 0.1783, 0.6518], ["Al", 0.4628, 0.0941, 0.9395], ["N", 0.1438, 0.342, 0.9549], ["Si", 0.4328, 0.128, 0.8273], ["O", 0.8799, 0.6354, 0.9529], ["Si", 0.3983, 0.1488, 0.8917], ["Si", 0.1519, 0.7972, 0.7784], ["Si", 0.4737, 0.9171, 0.7806], ["Si", 0.7218, 0.3202, 0.8941], ["Si", 0.8577, 0.4849, 0.9422], ["O", 0.5638, 0.5554, 0.8598], ["N", 0.5442, 0.7792, 0.876], ["O", 0.8066, 0.8165, 0.8614], ["N", 0.3228, 0.861, 0.762], ["Si", 0.7148, 0.4185, 0.813], ["N", 0.9657, 0.6337, 0.6943], ["O", 0.0084, 0.8853, 0.9184], ["N", 0.689, 0.6847, 0.9129], ["N", 0.5709, 0.3071, 0.8333], ["N", 0.6277, 0.4341, 0.7839], ["Si", 0.0939, 0.637, 0.6728], ["O", 0.209, 0.3334, 0.8365], ["N", 0.7616, 0.2255, 0.8691], ["Al", 0.4279, 0.791, 0.6727], ["N", 0.6166, 0.977, 0.7006], ["O", 0.8465, 0.8336, 0.9699], ["Si", 0.9805, 0.476, 0.7861], ["N", 0.118, 0.6985, 0.9071], ["O", 0.0958, 0.4278, 0.7919], ["O", 0.2361, 0.346, 0.6494], ["O", 0.9383, 0.2163, 0.8333], ["O", 0.5136, 0.986, 0.959], ["N", 0.3805, 0.037, 0.8603], ["O", 0.6883, 0.3841, 0.9418], ["O", 0.8117, 0.5723, 0.8289], ["Si", 0.6562, 0.0111, 0.6657], ["N", 0.8257, 0.7159, 0.6488], ["Si", 0.5217, 0.5412, 0.7113], ["Si", 0.9692, 0.8846, 0.8548], ["N", 0.8143, 0.6483, 0.7416], ["N", 0.574, 0.7731, 0.9568], ["Si", 0.9626, 0.7666, 0.6732], ["N", 0.6601, 0.6854, 0.6971], ["N", 0.1825, 0.5041, 0.9], ["O", 0.6864, 0.3521, 0.6515], ["N", 0.3453, 0.2061, 0.7587], ["N", 0.4796, 0.2118, 0.97], ["N", 0.0533, 0.6484, 0.7998], ["Si", 0.4284, 0.6063, 0.7711], ["Al", 0.203, 0.8362, 0.8781], ["Al", 0.3593, 0.2316, 0.7207], ["N", 0.055, 0.0551, 0.8453], ["O", 0.3936, 0.814, 0.9188], ["Si", 0.2397, 0.4939, 0.9341], ["O", 0.1464, 0.0381, 0.9648], ["N", 0.6438, 0.8467, 0.6509], ["N", 0.5769, 0.9192, 0.864], ["Si", 0.2051, 0.1852, 0.663], ["N", 0.7661, 0.9078, 0.7439], ["N", 0.3275, 0.6367, 0.6485], ["Si", 0.9638, 0.0989, 0.818], ["Si", 0.4285, 0.9102, 0.8473], ["Si", 0.9315, 0.3412, 0.7259], ["N", 0.8366, 0.978, 0.7977], ["N", 0.0914, 0.7531, 0.7436], ["O", 0.4368, 0.2743, 0.9193]]}, "definitions": "The barrier for holes is the channel's valence edge less the insulator's, and that for electrons is the insulator's conduction edge less the channel's. By our own rule, the glass's valence edge passes over one filled level for every 20 anions, which in oxides usually puts it 0.2 to 0.7 eV under the highest, and with nitrogen can put it further. Its conduction edge passes over up to as many empty levels that are spread over fewer than ten atoms.", "run_times": ["r²SCAN and HSE06 on the channel's crystal (4 atoms): 11 s on 16 vCPUs (Intel Xeon).", "melt, quench and vibrations of the glass with PET-MAD, 6 runs (130 atoms): 995 to 1,104 s each on 4 vCPUs (Intel Xeon).", "r²SCAN relaxation of the glass in the DFT code, 6 runs (130 atoms): 115 to 200 s each on 16 vCPUs (Intel Xeon).", "levels of the glass in the DFT code, once with HSE06 and twice with dielectric-dependent PBE0, 6 runs (130 atoms): 174 to 273 s each on 16 vCPUs (AMD EPYC, Intel Xeon).", "melt and quench of the insulator on the channel with PET-MAD, 10 runs (307 atoms): 1,317 to 4,318 s each on 16 vCPUs (AMD EPYC).", "r²SCAN relaxation of the stack in the DFT code, 10 runs (397 atoms): 263 to 667 s each on 16 vCPUs (AMD EPYC, Intel Xeon)."]}